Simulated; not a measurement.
{"formula": "H3PO4", "space_group": "P2_1/c", "property": "relaxed structure and ground state", "method": {"name": "RPBE", "program": "dft", "in_general": "The crystal is relaxed with density functional theory in a plane-wave PAW code, using RPBE, a GGA functional, with spin. DFT starts from a learned potential's guess (PET-MAD or PET-OMat) where that lies near the starting structure, and from the starting structure too where the guess goes far. A few collinear magnetic orders are tried wherever a moment survives, and the relaxation keeps the starting symmetry unless such an order lowers it. All this is at 0 K, for perfectly ordered crystals, without zero-point energy, spin–orbit coupling, a Hubbard U or long-range dispersion forces."}, "caution": "Some of these results are doubtful; see the notes after them.", "values": {"volume_Å3_per_atom": 13.0, "density_g_per_cm3": 1.56, "formation_energy_eV_per_atom": -1.403, "band_gap_eV": 5.85, "least_direct_gap_eV": 5.85, "magnetic_order": "none"}, "structure": {"cell": {"a": 6.112, "b": 5.004, "c": 13.676, "beta": 95.71}, "sites": [["H", "4e", 0.0105, 0.1015, 0.3147], ["H", "4e", 0.2157, 0.0682, 0.9153], ["H", "4e", 0.3945, 0.012, 0.6756], ["P", "4e", 0.2827, 0.6961, 0.8422], ["O", "4e", 0.1592, 0.0803, 0.3536], ["O", "4e", 0.2308, 0.6762, 0.2419], ["O", "4e", 0.2159, 0.624, 0.4301], ["O", "4e", 0.4665, 0.1328, 0.6298]], "relaxed_in": "RPBE", "starting_structure": "a calculated one from the Materials Project", "before_relaxation": {"space_group": "P2_1/c", "cell": {"a": 5.748, "b": 4.732, "c": 11.495, "beta": 95.8}, "sites": [["H", "4e", 0.0158, 0.1349, 0.3232], ["H", "4e", 0.2243, 0.0757, 0.9522], ["H", "4e", 0.3652, 0.0075, 0.6711], ["P", "4e", 0.2914, 0.6886, 0.8609], ["O", "4e", 0.1715, 0.1027, 0.3732], ["O", "4e", 0.2171, 0.6781, 0.2443], ["O", "4e", 0.2274, 0.6299, 0.4655], ["O", "4e", 0.4427, 0.1413, 0.618]]}}, "notes_on_the_results": {"notes": ["Relaxed H₃PO₄: space group P2_1/c, 32 atoms in the primitive cell, 13.00 Å³ per atom, 1.56 g/cm³", "Neighbours: H1 and H3 have 1 O at 1.00 to 1.01 Å, and face 1 O at 1.64 to 1.70 Å (O–H···O 170 to 172°). H2 has 1 O at 0.98 Å, and faces 1 O at 1.97 Å (O–H···O 164°). P has 4 O (1 at 1.52, 1 at 1.58 and 2 at 1.59 Å). O1, O3 and O4 have 1 H at 0.98 to 1.01 Å and 1 P at 1.58 to 1.59 Å. O2 has 1 P at 1.52 Å.", "The strongest bonds, judged by their lengths, form separate H₃PO₄ groups, and the shortest contact between those is H–O at 1.64 Å. Between atoms other than H it is O–O at 2.65 Å.", "DFT ends in this structure from a learned potential's guess, which lay near the starting structure.", "Formation energy: −1.403 eV per atom, from H₂ molecules, black P (space group Cmce; measured enthalpies usually start from red P or else from white P, which lies higher) and O₂ molecules.", "Magnetism: no moments survive from a start with parallel spins.", "Band gap (RPBE): 5.85 eV, direct, at Γ."], "on_the_method": {"caveats": ["Its layers, chains or molecules are all but unbound in this functional, so its volume probably depends on where the relaxation stopped."]}}, "run_times": {"this_calculation": ["The learned potential PET-MAD, first guess at the structure, which DFT may not use (32 atoms): 15 s on 4 vCPUs (Intel Xeon).", "RPBE single point (32 atoms, 32 k-points, spin-polarised): 8 s on 4 vCPUs (AMD EPYC).", "RPBE relaxation, 3 runs (32 atoms): from 5 s (24 k-points, 2 steps) to 53 s (32 k-points, 14 steps) on 16 vCPUs (Intel Xeon), summing to 66 s.", "RPBE single point with band energies (32 atoms, 24 k-points, bands at 46 k-points): 6 s on 16 vCPUs (Intel Xeon).", "RPBE single point with band energies (32 atoms, 24 k-points, bands at 5 k-points): 26 s on 4 vCPUs (Intel Xeon).", "Together these used 22 vCPU-minutes."]}}